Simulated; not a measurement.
{"formula": "Mg2Ag3Au3", "space_group": "Immm", "property": "orbital make-up of the electronic states", "method": {"name": "r²SCAN, with Löwdin's projections of the states", "program": "our DFT code", "known_error": "In our tests on 61 crystals, our DFT code and VASP agreed within 0.05 eV on a centre and 1 point on a share nine times in ten, but another choice of orbitals often changes a share by 10 to 60% of itself, and typically moves a centre by 0.1 eV, or by 0.3 for an early metal's d and 0.7 for a metal's p."}, "notes": ["Our DFT code projects the states on free atoms' orbitals, made orthogonal by Löwdin's method, and our own script averages over energy, so counts and shares are approximate.", "A shell's centre is the mean energy of the middle 80% of its filled states, over all its element's atoms, and its marks are the means around their 10% and 90% points. Its count includes its share of the bonds, so a formally empty shell has one too.", "Energies are from the Fermi level, and states are counted down to −12 eV. A shell may have gaps between its marks, so its centre is a mean and needn't be a level. Weight in a distant band can pull a mark far out, and the centre too.", "Densities of states are of both spins, and are converged to about 5%, except beside narrow peaks and in dips. Those at the Fermi level are averaged over about 0.1 eV, so beside a steep edge they take in its tail.", "These states are calculated without spin–orbit coupling, which would split Au 5d."], "caution": "Some of these results are doubtful; see the notes after them.", "structure": {"cell": {"a": 4.799, "b": 4.792, "c": 12.187}, "sites": [["Mg", "4i", 0, 0, 0.2529], ["Ag", "2a", 0, 0, 0], ["Ag", "4j", 0.5, 0, 0.3769], ["Au", "2c", 0.5, 0.5, 0], ["Au", "4j", 0.5, 0, 0.1335]], "relaxed_in": "r²SCAN", "starting_structure": "a calculated one from the Alexandria database"}, "values": {"filled_shells": {"Ag 4d": {"electrons_per_atom": 9.9, "centre_eV": -4.95, "lower_mark_eV": -6.2, "upper_mark_eV": -3.5}, "Au 5d": {"electrons_per_atom": 9.8, "centre_eV": -4.63, "lower_mark_eV": -6.1, "upper_mark_eV": -3.2}}, "states_at_the_fermi_level_per_eV_per_atom": 0.27, "mean_states_per_eV_per_atom_in_ranges_from_the_fermi_level": {"−1.5 to 0 eV": 0.26, "−0.3 to 0 eV": 0.27, "0 to 0.3 eV": 0.27, "0 to 1.5 eV": 0.26}, "shares_at_the_fermi_level_percent": {"Au 5d": 8, "Ag 4d": 4, "the rest": 88}, "states_at_the_fermi_level_per_eV_per_atom_of_its_element": {"Ag 4d": 0.032, "Au 5d": 0.058}}, "ground_state": {"method": "r²SCAN", "program": "our DFT code", "energy_above_hull_meV_per_atom": 65, "magnetic_order": "none"}, "notes_on_the_results": {"notes": ["Within 1.5 eV of the Fermi level the density of states, per eV and atom and averaged over about 0.1 eV, is highest (0.30) at +0.55 eV. Within 1.5 eV of the Fermi level it is lowest (0.22) at the upper end of that range.", "The rest of the states lies in shells that aren't named, such as most elements' outer s, or in no orbital, as between the atoms. At the Fermi level it is so large that the named shells are a poor description. Most metals' empty p shells aren't projected on, so their neighbours' counts and shares take in part of that weight."]}, "run_times": {"this_property": ["Our DFT code, r²SCAN single point with density of states (8 atoms, 8×8×8 k-mesh, 15×15×15 k-mesh for the density of states): 31 s on 16 vCPUs (AMD EPYC)."]}}